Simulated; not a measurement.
{"formula": "Ga4SnO8", "space_group": "C2/m", "property": "Bader charges", "method": {"name": "r²SCAN, with Bader's analysis of the density", "program": "our DFT code", "known_error": "In our tests on over 100 crystals, our DFT code's and VASP's mean charges of an element differed by 0.01 e in the median, and by about 0.3 e at most, in perchlorates, where our DFT code's match a calculation with all the electrons."}, "notes": ["Sites are numbered by element in the order of the structure's list, and are given only where an element's atoms differ by 0.05 e or more.", "A Bader charge is not an oxidation state: in a salt it's usually smaller, and in an alloy it also counts how the atoms share the space.", "Our own script averages the atoms' charges, and gives any maximum of the density on a bond between two like atoms of a non-metal or metalloid to those atoms.", "The values leave out spin–orbit coupling.", "The remaining notes are on the crystal's structure and ground state.", "The gap in r²SCAN is typically 20 to 30% too narrow, by our tests."], "values": {"mean_charges_e": {"Ga": 1.99, "Sn": 2.6, "O": -1.32}, "charges_of_unlike_sites_e": {"Ga1": 2.02, "Ga2": 1.96}, "mean_basin_volumes_Å3": {"Ga": 7.9, "Sn": 9.7, "O": 13.5}}, "structure": {"cell": {"a": 12.133, "b": 3.093, "c": 9.591, "beta": 123.43}, "sites": [["Ga", "4i", 0.2395, 0, 0.6335], ["Ga", "4i", 0.4649, 0, 0.2932], ["Sn", "2a", 0, 0, 0], ["O", "4i", 0.1037, 0, 0.6827], ["O", "4i", 0.172, 0, 0.2278], ["O", "4i", 0.3543, 0, 0.54], ["O", "4i", 0.4372, 0, 0.0834]], "relaxed_in": "r²SCAN", "starting_structure": "a calculated one from the Open Quantum Materials Database"}, "ground_state": {"method": "r²SCAN", "program": "our DFT code", "energy_above_hull_meV_per_atom": 10, "magnetic_order": "none"}, "run_times": {"this_property": ["Our DFT code, r²SCAN single point with Bader charges (13 atoms, 240 k-points): 15 s on 4 vCPUs (AMD EPYC)."]}}